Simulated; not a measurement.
{"formula": "Zr3Fe2Ir", "space_group": "P4/mmm", "property": "magnetic moments under pressure", "method": {"name": "r²SCAN, from cells of slightly less and more volume with the shape and atoms relaxed, at 0 K", "program": "dft", "known_error": "In our tests of r²SCAN on three strongly magnetic metals, the net moment's fall with pressure was within 12% of the measured one in two of them, but three times too small in YFe₂, and in 29 crystals whose d ln m/d ln V was 1 or more, another meta-GGA found no magnetic order in half, and typically differed by a factor of two in the rest."}, "notes": ["The values leave out spin–orbit coupling.", "The remaining notes are on the crystal's structure and ground state.", "r²SCAN puts the magnetic metals Cr, Fe and Co too low in energy beside many of their compounds, so one that has been made can seem unstable, most of all where that element is among its competing phases.", "r²SCAN can give a metal moments that are too large, or that the real one lacks, and can choose the wrong order."], "values": {"log_moment_slope_with_log_volume": 3.89, "hydrostatic_bulk_modulus_GPa": 130}, "structure": {"cell": {"a": 3.223, "c": 9.765}, "sites": [["Zr", "1a", 0, 0, 0], ["Zr", "2g", 0, 0, 0.3251], ["Fe", "2h", 0.5, 0.5, 0.1691], ["Ir", "1d", 0.5, 0.5, 0.5]], "relaxed_in": "r²SCAN", "starting_structure": "a guess, made by putting other elements into a known structure and scaling its cell"}, "ground_state": {"method": "r²SCAN", "program": "dft", "energy_above_hull_meV_per_atom": 128, "magnetic_order": "ferrimagnetic"}, "notes_on_the_results": {"notes": ["With 2% less and more volume (steps of 0.02 in ln V), and the shape and atoms relaxed, in the same magnetic order, the pressure changes by +2.91 and −2.30 GPa, which is a bulk modulus of 130 GPa. Each 1% of volume changes a by 0.32% and c by 0.36%.", "The integral of the spin density's size, which is 0.97 μB per atom, changes by −6.64% when squeezed and by +8.90% when stretched, so d ln m/d ln V is 3.89. The net moment changes by −0.070 and +0.205 μB per formula unit."]}, "run_times": {"this_property": ["r²SCAN relaxation in a fixed cell, 7 runs (6 atoms, 864 k-points, spin-polarised): from 9 s (2 steps) to 32 s (3 steps) on 16 vCPUs, summing to 2.0 min."]}}